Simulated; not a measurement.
{"formula": "MgPt2In2", "space_group": "Pmmn", "property": "electric field gradients and quadrupole couplings", "method": {"name": "r²SCAN", "program": "dft", "known_error": "These runs use's own PAW data, which differ from the ground state's."}, "notes": ["The gradients are for atoms at rest. Vzz is the tensor's principal value of largest size. A coupling is the size of eQVzz/h, for the isotope's tabulated quadrupole moment Q (Stone, IAEA, INDC(NDS)-0833, 2021). A site's number counts its element's sites in the structure's order.", "Spin–orbit coupling is left out, which can move the gradients at and beside Pt and In. In our tests it moved some heavy elements' by next to nothing, and Bi's in Bi₂Se₃ by over half.", "At Mg, In1 and In2, a coarser mesh of k-points may change the gradient by up to a quarter, or by 0.04 × 10²¹ V/m² where it is small."], "caution": "Some of these results are doubtful; see the notes after them.", "structure": {"origin_choice": 2, "cell": {"a": 4.474, "b": 4.478, "c": 9.728}, "sites": [["Mg", "2a", 0.25, 0.25, 0.1705], ["Pt", "2b", 0.25, 0.75, 0.001], ["Pt", "2b", 0.25, 0.75, 0.3343], ["In", "2a", 0.25, 0.25, 0.4971], ["In", "2a", 0.25, 0.25, 0.8279]], "relaxed_in": "r²SCAN", "starting_structure": "a calculated one from the Alexandria database"}, "values": {"sites": {"Mg": {"Vzz_1e21_V_per_m2": 1.15, "asymmetry": 0.87, "isotope": "25Mg", "quadrupole_coupling_size_MHz": 5.53, "highest_NQR_line_MHz": 1.49}, "Pt1": {"Vzz_1e21_V_per_m2": 1.99, "asymmetry": 0.87, "Vzz_axis": "along a"}, "Pt2": {"Vzz_1e21_V_per_m2": 3.14, "asymmetry": 0.94, "Vzz_axis": "along b"}, "In1": {"Vzz_1e21_V_per_m2": -2.65, "asymmetry": 0.18, "isotope": "115In", "quadrupole_coupling_size_MHz": 49.5, "highest_NQR_line_MHz": 8.22}, "In2": {"Vzz_1e21_V_per_m2": -8.49, "asymmetry": 0.87, "isotope": "115In", "quadrupole_coupling_size_MHz": 158, "highest_NQR_line_MHz": 24.7}}}, "ground_state": {"method": "r²SCAN", "program": "dft", "energy_above_hull_meV_per_atom": 47, "magnetic_order": "none"}, "notes_on_the_results": {"notes": ["At Pt1, a coarser mesh of k-points changes the gradient by 17%.", "At Pt2, a coarser mesh of k-points changes the gradient by 19%.", "By Löwdin's projections in the DFT code, Pt1's d orbitals hold 9.27 electrons, and dxy + dx²−y² − (dxz + dyz)/2 − dz² is +0.03, with z along the axis of Vzz; Pt2's d orbitals hold 9.21 electrons, and dxy + dx²−y² − (dxz + dyz)/2 − dz² is −0.07, with z along the axis of Vzz. These counts move charge from anions to cations, so they compare only between sites with like neighbours, and to about 0.03 electron. A positive imbalance makes Vzz more positive, but uneven p orbitals, which aren't counted, often outweigh it.", "The gradient at Pt1 and Pt2 is what is left of large parts that cancel.", "We haven't compared a gradient at Pt1 and Pt2 with measurement, so the known error doesn't cover it.", "Where the asymmetry is near 1, Vzz's sign and axis say little."]}, "run_times": {"this_property": ["r²SCAN single point with electric field gradients (10 atoms, 2,028 k-points): 2.8 min on 4 vCPUs (Intel Xeon).", "r²SCAN single point with electric field gradients on a coarser k-mesh as a check (10 atoms, 968 k-points): 46 s on 4 vCPUs (Intel Xeon).", "r²SCAN single point (10 atoms, 486 k-points): 47 s on 4 vCPUs (AMD EPYC).", "Together these used 17 vCPU-minutes."]}}